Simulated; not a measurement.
{"formula": "Zr4Al3C6", "space_group": "P6_3/mmc", "property": "surface energy and work function", "of": {"face": "(1 0 -1 2)", "termination": "Al, with Zr (out of 3 Zr) at 0.13 Å, C (out of AlC2) at 0.35 Å, Al at 0.69 Å, C (out of 4 C) at 0.83 Å, AlC (out of AlC2) at 1.30 Å, Zr (out of 3 Zr) at 1.51 Å, C at 1.77 Å, half a plane of C at 2.25 Å, Zr at 2.50 Å, Al at 2.86 Å, 2 Zr (out of 3 Zr) at 2.97 Å, C (out of AlC2) at 3.20 Å, Al at 3.55 Å, 3 C (out of 4 C) at 3.68 Å, AlC (out of AlC2) at 4.16 Å, 2 Zr (out of 3 Zr) at 4.38 Å and C at 4.62 Å beneath it as cut"}, "method": {"name": "r²SCAN on a slab", "program": "dft", "known_error": "In our r²SCAN tests, work functions were 0.2 eV too low on average and up to 0.7 (37 faces of 16 crystals), and five elements' mean surface energies within 21% of measurement; compounds' are untested."}, "notes": ["The surface stress is rough: in our test on one face of a metal, it went from 0.8 to 1.9 N/m with the mesh and the thickness.", "The cut isn't flat, but goes round some atoms.", "The cut breaks 24.9 Zr–Zr (3.28 to 3.35 Å), 16.0 Zr–C (2.29 to 2.50 Å), 5.3 Al–C (1.93 to 2.05 Å) and 5.3 Zr–Al (2.98 Å) bonds per nm², for the two new faces together.", "The slab is bare and stoichiometric. A learned potential (PET-OMat) chose its cut and starting positions, from which r²SCAN relaxed it, with its middle held. A reconstruction may have been missed, and no other thickness was tried."], "structure": {"cell": {"a": 3.348, "c": 33.048}, "sites": [["Zr", "4e", 0, 0, 0.1206], ["Zr", "4f", "1/3", "2/3", 0.0401], ["Al", "2c", "1/3", "2/3", 0.25], ["Al", "4f", "1/3", "2/3", 0.6893], ["C", "2a", 0, 0, 0], ["C", "2d", "1/3", "2/3", 0.75], ["C", "4f", "1/3", "2/3", 0.1684], ["C", "4f", "1/3", "2/3", 0.5832]], "relaxed_in": "r²SCAN", "starting_structure": "a calculated one from the Materials Project", "slab": {"atoms": 104, "thickness_A": 11.4, "surface_cell": {"a": 3.35, "b": 33.55, "gamma": 90.0}}}, "values": {"surface_energy_J_per_m2": 2.65, "work_function_eV": 3.69, "tensile_surface_stress_averaged_over_directions_N_per_m": 2.3, "outer_atoms_move_out_from_slab_middle_A": {"Al": -0.23}}, "ground_state": {"method": "r²SCAN", "program": "dft", "energy_above_hull_meV_per_atom": 0, "magnetic_order": "none"}, "run_times": {"this_property": ["The learned potential PET-OMat, first guess at the structure, which DFT may not use (26 atoms): 12 s on 4 vCPUs (Intel Xeon).", "The learned potential PET-OMat, screening and relaxations of candidate slabs, 4 runs: from 1.7 min (at most 112 atoms, 1 face) to 5.4 min (at most 200 atoms, 7 faces) on 16 vCPUs (AMD EPYC), summing to 11 min.", "r²SCAN relaxation in a fixed cell (26 atoms, 121 k-points, cell with vacuum, 5 steps): 24 s on 16 vCPUs (Intel Xeon).", "r²SCAN single point, 2 runs (26 atoms): 53 s (578 k-points) and 71 s (289 k-points, cell with vacuum) on 4 vCPUs (Intel Xeon 6975P-C).", "r²SCAN relaxation in a fixed cell, 3 runs (104 atoms, 22 k-points, cell with vacuum): from 3.0 min (6 steps) to 3.9 min (7 steps) on 16 vCPUs (AMD EPYC), summing to 10 min.", "r²SCAN single point, 5 runs: from 68 s (26 atoms, 782 k-points) to 3.2 min (104 atoms, 34 k-points, cell with vacuum) on 16 vCPUs, summing to 12 min.", "Together these used 9.3 vCPU-hours.", "These runs were for 4 cuts of its faces together."]}}